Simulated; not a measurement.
{"formula": "Eu2Si", "space_group": "Pnma", "property": "plasma frequency and Fermi velocity", "method": {"name": "r²SCAN", "program": "The DFT code and BoltzTraP2 26.3.1", "known_error": "In our tests on 28 metals, its plasma frequencies missed the measured ones by 13% in the median and were mostly too high, most of all in the magnets Fe and FeSn, at 1.7 and 2.6 times the measured."}, "notes": ["BoltzTraP2 interpolated the bands from 280 irreducible k-points. The sums over the Fermi surface are at 300 K, without spin–orbit coupling. The plasma frequency is Drude's, unscreened. All electrons are taken to have one mean free path λ, which isn't calculated. Correlations that make electrons heavier are left out.", "These are the figures of the magnetic order that is given, and can change much with that order.", "The remaining notes are on the crystal's structure and ground state.", "r²SCAN puts Eu's filled 4f levels too high, which narrows the gap of a compound of divalent Eu or closes it, and its volume can be 5% too small.", "r²SCAN can choose the wrong magnetic order in a metal."], "caution": "Some of these results are doubtful; see the notes after them.", "structure": {"cell": {"a": 7.607, "b": 4.901, "c": 9.397}, "sites": [["Eu", "4c", 0.0256, 0.25, 0.1798], ["Eu", "4c", 0.1538, 0.25, 0.5759], ["Si", "4c", 0.246, 0.25, 0.8917]], "relaxed_in": "r²SCAN", "starting_structure": "a measured one from the Crystallography Open Database"}, "values": {"plasma_frequency_eV": 0.71, "rms_fermi_velocity_1e5_m_per_s": 1.6, "resistivity_times_mean_free_path_1e-16_ohm_m2": 175, "lowest_plasma_frequency_eV": 0.66, "highest_plasma_frequency_eV": 0.8, "resistivity_times_mean_free_path_along_best_axis_1e-16_ohm_m2": 160, "resistivity_times_mean_free_path_along_worst_axis_1e-16_ohm_m2": 191, "spin_polarisation_of_current_percent": 100}, "ground_state": {"method": "r²SCAN", "program": "dft", "energy_above_hull_meV_per_atom": 0, "magnetic_order": "ferromagnetic"}, "notes_on_the_results": {"notes": ["The plasma frequency is 0.80 eV along c, 0.67 along a and 0.66 along b, with a root mean square of 0.71.", "The resistivity times λ is 160 × 10⁻¹⁶ Ω m² along c, 177 along a and 191 along b, with a harmonic mean of 175.", "The mean plasma frequency is 0.71 eV for the majority spin and 0.00 eV for the minority spin, which add in squares. In these sums the two spins have 0.22 and 0.00 states per eV and atom. With one relaxation time, the current's spin polarisation is 100%, in favour of the majority spin.", "In this method it has few carriers, whose number rests on a slight overlap of the bands, so these figures are only rough.", "The remaining notes are on the crystal's structure and ground state.", "Its volume ends 5% smaller than in the measured structure from which it began, which is beyond the usual error."]}, "run_times": {"this_property": ["r²SCAN single point with band energies, 7 runs (12 atoms, 240 k-points, spin-polarised): from 43 s (bands at 52 k-points) to 75 s (bands at 280 k-points) on 16 vCPUs (AMD EPYC), summing to 6.6 min.", "BoltzTraP2, band interpolation and Boltzmann transport, 3 runs (12 atoms, 50 bands): from 5 s (52 irreducible k-points) to 7 s (280 irreducible k-points) on 4 vCPUs (Intel Xeon), summing to 18 s.", "Together these used 1.8 vCPU-hours."]}}